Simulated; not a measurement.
{"molecule": "Si(allyl)(OMe)3", "what": "How (allyl)trimethoxysilane ionises, takes up an electron and breaks into ions, in the gas", "formula": "C6H14O3Si", "ligands": {"allyl": "allyl", "OMe": "methoxo"}, "about": "Each species is calculated as one molecule in vacuum, in its lowest form found. Molecules are chosen to fill series, and some have never been made.", "series": ["The ions of Si(OMe)3X, in the gas", "The ions of Si(allyl)X3, in the gas", "Ions by the loss of X from Si(OMe)3X, in the gas", "Ions by the loss of allyl from Si(allyl)X3, in the gas", "Ions by the loss of OMe from Si(OMe)3X, in the gas", "Ions by the loss of X from Si(allyl)X3, in the gas"], "method": {"program": "PySCF 2.15.1, with density fitting. Our own code converges most of its orbitals, by direct minimisation, moves the atoms, and does some of its sums in a faster order.", "structures": "Relaxed in ωB97X-D3(BJ) and def2-TZVP (def2-SVP on C and H past 12 atoms), with core potentials beyond Kr, and with diffuse s and p functions for an anion. Differences of its forces gave the harmonic vibrations. Hirshfeld's charges and spins rest on spherical, spin-restricted Hartree–Fock atoms in their ground configurations, with fractional fillings.", "search": "A neutral's shapes, conformers and spins were searched with the learned potential OrbMol-v2, and then with DFT. Each ion was relaxed in its likely spins, first in def2-SVP, from the neutral's structure, from forms that the potential proposed and, with up to 8 atoms, from stretched and bent ones. It's the lowest form that any start reached, even if its bonds changed. Other isomers weren't searched for, and may lie lower.", "energies": "Differences of single points on those structures, with all electrons and scalar relativity (X2C), in x2c-TZVPPall with diffuse s, p and d functions (on H, x2c-TZVPall with a diffuse s). Each electronic state is the lowest found in ωB97X-D3(BJ), and the other methods start from it. Open shells are unrestricted, and so is a singlet where that was found to lower it. The main method is ωB97M-V, whose VV10 term is added after convergence, and B2GP-PLYP is a double hybrid. Each species has the spin that is lowest in ωB97M-V, unless all three other functionals put another lower. PBE0, and r²SCAN more so, tend to spread a hole or an extra electron too widely, which makes such ions too stable. An anion counts only if it holds its electron, in ωB97M-V and at its own structure, since the energy of one that doesn't depends on the basis.", "shared_terms": "Every method's value includes the same spin–orbit shift, from two-component X2C with Boettger's screening, in a split-valence basis, with 30% exact and 70% non-collinear Slater exchange, whose spin part is scaled where a transition metal's spin would otherwise change. In tests that scaling itself lowered a state by up to 0.14 eV (2% of an ionisation energy), and which states had it isn't recorded. The shift can also miss much of a degenerate level's lowering, which matters most in small radicals of heavy metals. Adiabatic values and thresholds are for 0 K, with the same unscaled zero-point energies. Vertical ones have none. An affinity is positive where the anion lies below the neutral.", "neutrals_whose_search_was_refined_in_PBE0-D3(BJ)_in_dft": ["Si(allyl)(OMe)3", "Si(OMe)3", "allyl", "OCH3"]}, "checks_against_measurements": ["On 58 measured vertical ionisation energies of main-group molecules (all closed-shell, and mostly halides, hydrides and organics), ωB97M-V is off by a mean of 0.14 eV (1.3%), which passes the limit of 3% that was set beforehand, as do its trends. It had no case like this one, so this counts as unchecked.", "On 34 measured adiabatic ionisation energies of main-group molecules (mostly small hydrides, halides and alkyls, and none of Ga, In, Sn or Zn), ωB97M-V is off by a mean of 0.16 eV (1.6%), which passes the limit of 3% that was set beforehand, as do its trends. It had no case like this one, so this counts as unchecked.", "On 16 measured thresholds of dissociative ionisation (of halomethanes, three hydrides and three carbonyls), ωB97M-V is off by a mean of 0.25 eV (2.1%), which passes the limit of 3% that was set beforehand, as do its trends. It had no case like this one, so this counts as unchecked.", "Vertical affinities and the other thresholds have no check of their own."], "check_of_the_search": "120 of these molecules, of up to 25 atoms, were drawn at random and calculated again from other starts, with twice the search. Of 63 main-group ones, 59 kept their ionisation energies and adiabatic affinity within 0.05 eV (about 0.5% of an ionisation energy), and in 1 a value changed by over 0.2 eV or only one search found the ion. Of 57 with a transition metal, 54 kept their ionisation energies and adiabatic affinity within 0.05 eV (about 0.5% of an ionisation energy), and in none a value changed by over 0.2 eV or only one search found the ion.", "check_in_a_second_code": "Psi4 1.11 repeated ωB97M-V's single points for 56 small molecules drawn at random, from its own first guess and with no search for the electronic state. Of 99 adiabatic ionisation energies and affinities, 88 agree within 0.02 eV (about 0.2% of an ionisation energy, or 1% of an affinity), and 9 differ by over 0.1 eV. In 8 of those Psi4's total energies are the higher, as they would be if it stopped in a higher state. The median difference is 0.3 meV. ", "ionisation": {"vertical_ionisation_energy": {"eV": {"ωB97M-V": 9.09, "PBE0-D3(BJ)": 8.83, "r²SCAN-D4": 8.55, "B2GP-PLYP-D3(BJ)": 9.14}, "agreement": "They agree on its sign, and span 0.59 eV (6% of ωB97M-V's).", "of_which_eV": {"spin–orbit": 0.0}}, "adiabatic_ionisation_energy": {"eV": {"ωB97M-V": 8.26, "PBE0-D3(BJ)": 8.12, "r²SCAN-D4": 7.97, "B2GP-PLYP-D3(BJ)": 8.25}, "agreement": "They agree on its sign, and span 0.29 eV (4% of ωB97M-V's).", "of_which_eV": {"zero-point": -0.02, "spin–orbit": 0.0}}, "the_ion's_relaxation_from_the_neutral's_structure_in_ωB97M-V_eV": -0.8, "the_orbital_that_is_emptied_in_ωB97M-V": {"percent_on": {"C 2p": 81, "O 2p": 8, "H 1s": 5}, "rms_radius_Å": 1.9, "without_that_electron_it_is_a": "doublet"}}, "attachment": {"notes": ["At the neutral's structure, Si(allyl)(OMe)3⁻ isn't bound in these calculations, so no vertical affinity is given.", "No form of Si(allyl)(OMe)3⁻ was found that holds its electron and lies less than 1 eV above Si(allyl)(OMe)3, in ωB97X-D3(BJ) and without zero-point energy."]}, "breaking": {"a_threshold_is": "The least energy that an electron has to bring, for two parts at rest in their lowest forms. An ion can appear later than that, since no barrier or rate of breaking is calculated, and attachment happens only at the molecule's resonances, which aren't calculated either. A negative threshold means that the step gives out energy. To break a bond into neutrals or an ion pair, an electron usually has to excite the molecule first, which can take several eV more than the energy given. Only the breaks that are listed were calculated, and another, such as one within a ligand or the loss of H2 or HX, may need less.", "breaks": [{"parts": [{"species": "Si(OMe)3", "name": "trimethoxosilicon", "spins": {"Si(OMe)3": "doublet", "Si(OMe)3⁺": "singlet", "Si(OMe)3⁻": "singlet"}, "in_ωB97M-V_eV": {"adiabatic ionisation energy": 5.95, "adiabatic electron affinity": 1.53}}, {"species": "allyl", "name": "allyl radical", "spins": {"allyl": "doublet", "allyl⁺": "singlet", "allyl⁻": "singlet"}, "in_ωB97M-V_eV": {"adiabatic ionisation energy": 8.01, "adiabatic electron affinity": 0.49}}], "thresholds": [{"bond dissociation energy at 0 K": "Si(allyl)(OMe)3 → Si(OMe)3 + allyl", "eV": {"ωB97M-V": 3.53, "PBE0-D3(BJ)": 3.25, "r²SCAN-D4": 3.03, "B2GP-PLYP-D3(BJ)": 3.41}, "agreement": "They agree on its sign, and span 0.50 eV (14% of ωB97M-V's).", "of_which_eV": {"zero-point": -0.16, "spin–orbit": 0.0}}, {"dissociative ionisation": "e⁻ + Si(allyl)(OMe)3 → Si(OMe)3⁺ + allyl + 2 e⁻", "eV": {"ωB97M-V": 9.48, "PBE0-D3(BJ)": 9.42, "r²SCAN-D4": 9.25, "B2GP-PLYP-D3(BJ)": 9.39}, "agreement": "They agree on its sign, and span 0.23 eV (2% of ωB97M-V's).", "of_which_eV": {"zero-point": -0.1, "spin–orbit": 0.0}, "dissociation_energy_of_Si(allyl)(OMe)3⁺_into_these_in_ωB97M-V_eV": 1.22}, {"dissociative ionisation": "e⁻ + Si(allyl)(OMe)3 → Si(OMe)3 + allyl⁺ + 2 e⁻", "eV": {"ωB97M-V": 11.54, "PBE0-D3(BJ)": 11.44, "r²SCAN-D4": 11.34, "B2GP-PLYP-D3(BJ)": 11.38}, "agreement": "They agree on its sign, and span 0.20 eV (2% of ωB97M-V's).", "of_which_eV": {"zero-point": -0.1, "spin–orbit": 0.0}, "dissociation_energy_of_Si(allyl)(OMe)3⁺_into_these_in_ωB97M-V_eV": 3.27}, {"dissociative attachment": "e⁻ + Si(allyl)(OMe)3 → Si(OMe)3⁻ + allyl", "eV": {"ωB97M-V": 1.99, "PBE0-D3(BJ)": 1.95, "r²SCAN-D4": 1.81, "B2GP-PLYP-D3(BJ)": 2.12}, "agreement": "They agree on its sign, and span 0.31 eV (16% of ωB97M-V's).", "of_which_eV": {"zero-point": -0.23, "spin–orbit": 0.0}}, {"dissociative attachment": "e⁻ + Si(allyl)(OMe)3 → Si(OMe)3 + allyl⁻", "eV": {"ωB97M-V": 3.04, "PBE0-D3(BJ)": 2.85, "r²SCAN-D4": 2.7, "B2GP-PLYP-D3(BJ)": 2.95}, "agreement": "They agree on its sign, and span 0.34 eV (11% of ωB97M-V's).", "of_which_eV": {"zero-point": -0.24, "spin–orbit": 0.0}}, {"ion pair": "e⁻ + Si(allyl)(OMe)3 → Si(OMe)3⁺ + allyl⁻ + e⁻", "eV": {"ωB97M-V": 8.99, "PBE0-D3(BJ)": 9.02, "r²SCAN-D4": 8.91, "B2GP-PLYP-D3(BJ)": 8.92}, "agreement": "They agree on its sign, and span 0.11 eV (1% of ωB97M-V's).", "of_which_eV": {"zero-point": -0.18, "spin–orbit": 0.0}}]}, {"parts": [{"species": "Si(allyl)(OMe)2", "name": "(allyl)dimethoxosilicon", "spins": {"Si(allyl)(OMe)2": "doublet", "Si(allyl)(OMe)2⁺": "singlet", "Si(allyl)(OMe)2⁻": "singlet"}, "in_ωB97M-V_eV": {"adiabatic ionisation energy, to Si(allyl)(OMe)2⁺ (rearranged)": 6.01, "adiabatic electron affinity, to Si(allyl)(OMe)2⁻ (rearranged)": 1.21}, "notes": ["Si(allyl)(OMe)2⁺ has 1 stretched or broken Si–C bond (3.00 Å).", "Si(allyl)(OMe)2⁻ has 2 stretched or broken Si–C bonds (2.88, 3.83 Å).", "In the search's def2-SVP, the lowest form with the neutral's bonds is a singlet 0.9 eV higher, which may not be a minimum."]}, {"species": "OCH3", "name": "methoxy radical", "spins": {"OCH3": "doublet", "OCH3⁺": "singlet", "OCH3⁻": "singlet"}, "in_ωB97M-V_eV": {"adiabatic ionisation energy, to OCH3⁺ (rearranged)": 7.17, "adiabatic electron affinity": 1.46}, "notes": ["OCH3⁺ has 1 stretched or broken C–H bond (1.89 Å) and 1 new O–H contact at a bonding distance (0.98 Å).", "In the search's def2-SVP, the lowest form with the neutral's bonds is a triplet 3.5 eV higher, which may not be a minimum."]}], "thresholds": [{"bond dissociation energy at 0 K": "Si(allyl)(OMe)3 → Si(allyl)(OMe)2 + OCH3", "eV": {"ωB97M-V": 5.02, "PBE0-D3(BJ)": 4.7, "r²SCAN-D4": 4.66, "B2GP-PLYP-D3(BJ)": 5.14}, "agreement": "They agree on its sign, and span 0.48 eV (10% of ωB97M-V's).", "of_which_eV": {"zero-point": -0.26, "spin–orbit": 0.0}}, {"dissociative ionisation": "e⁻ + Si(allyl)(OMe)3 → Si(allyl)(OMe)2⁺ (rearranged) + OCH3 + 2 e⁻", "eV": {"ωB97M-V": 11.03, "PBE0-D3(BJ)": 10.9, "r²SCAN-D4": 10.89, "B2GP-PLYP-D3(BJ)": 11.07}, "agreement": "They agree on its sign, and span 0.18 eV (2% of ωB97M-V's).", "of_which_eV": {"zero-point": -0.16, "spin–orbit": 0.0}, "dissociation_energy_of_Si(allyl)(OMe)3⁺_into_these_in_ωB97M-V_eV": 2.77}, {"dissociative ionisation": "e⁻ + Si(allyl)(OMe)3 → Si(allyl)(OMe)2 + OCH3⁺ (rearranged) + 2 e⁻", "eV": {"ωB97M-V": 12.19, "PBE0-D3(BJ)": 12.06, "r²SCAN-D4": 12.1, "B2GP-PLYP-D3(BJ)": 12.31}, "agreement": "They agree on its sign, and span 0.25 eV (2% of ωB97M-V's).", "of_which_eV": {"zero-point": -0.15, "spin–orbit": 0.0}, "dissociation_energy_of_Si(allyl)(OMe)3⁺_into_these_in_ωB97M-V_eV": 3.93}, {"dissociative attachment": "e⁻ + Si(allyl)(OMe)3 → Si(allyl)(OMe)2⁻ (rearranged) + OCH3", "eV": {"ωB97M-V": 3.8, "PBE0-D3(BJ)": 3.68, "r²SCAN-D4": 3.67, "B2GP-PLYP-D3(BJ)": 3.97}, "agreement": "They agree on its sign, and span 0.30 eV (8% of ωB97M-V's).", "of_which_eV": {"zero-point": -0.27, "spin–orbit": 0.0}}, {"dissociative attachment": "e⁻ + Si(allyl)(OMe)3 → Si(allyl)(OMe)2 + OCH3⁻", "eV": {"ωB97M-V": 3.56, "PBE0-D3(BJ)": 3.32, "r²SCAN-D4": 3.28, "B2GP-PLYP-D3(BJ)": 3.64}, "agreement": "They agree on its sign, and span 0.36 eV (10% of ωB97M-V's).", "of_which_eV": {"zero-point": -0.29, "spin–orbit": 0.0}}, {"ion pair": "e⁻ + Si(allyl)(OMe)3 → Si(allyl)(OMe)2⁺ (rearranged) + OCH3⁻ + e⁻", "eV": {"ωB97M-V": 9.57, "PBE0-D3(BJ)": 9.52, "r²SCAN-D4": 9.51, "B2GP-PLYP-D3(BJ)": 9.57}, "agreement": "They agree on its sign, and span 0.06 eV (1% of ωB97M-V's).", "of_which_eV": {"zero-point": -0.19, "spin–orbit": 0.0}}]}], "notes": ["In ωB97M-V the lowest dissociative ionisation here is e⁻ + Si(allyl)(OMe)3 → Si(OMe)3⁺ + allyl + 2 e⁻, at 9.48 eV. It's the lowest in the other methods too.", "In ωB97M-V the lowest dissociative attachment here is e⁻ + Si(allyl)(OMe)3 → Si(OMe)3⁻ + allyl, at 1.99 eV. It's the lowest in the other methods too."]}, "structures": [{"species": "Si(allyl)(OMe)3", "spin": "singlet", "in_ωB97X-D3(BJ)": {"parts": [{"part": "Si", "count": 1, "Hirshfeld_charge_e": 0.51}, {"part": "allyl", "count": 1, "distances_Å": {"Si–C": [1.861, 2.781, 3.722]}, "Hirshfeld_charge_e": -0.07}, {"part": "OMe", "count": 2, "distances_Å": {"Si–O": 1.63}, "Hirshfeld_charge_e": -0.15}, {"part": "OMe", "count": 1, "distances_Å": {"Si–O": 1.645}, "Hirshfeld_charge_e": -0.15}], "angles_degrees": {"O–Si–O": [106, 109, 112], "O–Si–allyl": [94, 101, 132]}, "zero_point_energy_eV": 5.463, "atoms_Å": "Si 0.000 0.000 0.000; C 1.550 0.781 -0.671; C 2.220 1.635 0.368; C 3.323 1.309 1.046; H 1.283 1.378 -1.560; H 2.218 -0.027 -1.011; H 1.724 2.587 0.601; H 3.852 0.368 0.856; H 3.738 1.971 1.812; C 0.376 -0.690 2.595; O 0.276 -1.041 1.224; H 1.333 -0.183 2.800; H 0.328 -1.614 3.191; H -0.449 -0.025 2.897; C -1.508 2.202 -0.200; O -1.022 1.141 0.601; H -1.984 1.828 -1.124; H -2.258 2.764 0.378; H -0.698 2.897 -0.484; C -1.829 -1.626 -1.073; O -0.674 -0.819 -1.243; H -1.638 -2.446 -0.361; H -2.099 -2.057 -2.049; H -2.682 -1.032 -0.701"}}, {"species": "Si(allyl)(OMe)3⁺", "spin": "doublet", "⟨S²⟩_in_ωB97M-V": 0.76, "starts_relaxed": {"by the learned potential": 36, "by DFT": 3}, "in_ωB97X-D3(BJ)": {"parts": [{"part": "Si", "count": 1, "Hirshfeld_charge_e": 0.58, "Hirshfeld_spin": 0.07}, {"part": "allyl", "count": 1, "distances_Å": {"Si–C": [2.027, 2.656, 3.423]}, "Hirshfeld_charge_e": 0.56, "Hirshfeld_spin": 0.85}, {"part": "OMe", "count": 2, "distances_Å": {"Si–O": 1.597}, "Hirshfeld_charge_e": -0.05, "Hirshfeld_spin": 0.02}, {"part": "OMe", "count": 1, "distances_Å": {"Si–O": 1.61}, "Hirshfeld_charge_e": -0.05, "Hirshfeld_spin": 0.02}], "angles_degrees": {"O–Si–O": [112, 115, 117], "O–Si–allyl": [79, 97, 132]}, "zero_point_energy_eV": 5.439, "atoms_Å": "Si 0.000 0.000 0.000; C 2.028 2.677 0.663; C 0.654 2.447 0.800; C -0.169 2.004 -0.257; H 2.622 3.042 1.506; H 2.531 2.499 -0.292; H 0.205 2.566 1.793; H 0.212 2.110 -1.283; H -1.254 2.118 -0.135; C -1.679 -0.920 1.966; O -0.464 -0.313 1.495; H -1.411 -1.688 2.704; H -2.235 -1.380 1.137; H -2.299 -0.152 2.450; C 2.256 -1.455 -0.221; O 1.575 -0.187 -0.273; H 3.313 -1.274 -0.455; H 2.172 -1.890 0.786; H 1.836 -2.151 -0.962; C -0.832 -0.715 -2.499; O -1.005 -0.624 -1.079; H -1.352 0.123 -2.987; H -1.282 -1.659 -2.835; H 0.234 -0.701 -2.772"}}], "run_times": ["ωB97X-D3(BJ) relaxations of a neutral species, with its vibrations, and its single points in four functionals and with spin–orbit coupling, and its ions at that structure, its Hartree–Fock orbitals and its dipole in small fields, in PySCF, 3 runs (16 to 24 atoms): 677 to 1,445 s each on 8 vCPUs (AMD EPYC, Intel Xeon).", "search over the ions' shapes, conformers and spins, with the learned potential OrbMol-v2, 5 runs (5 to 24 atoms): 34 to 199 s each on 4 vCPUs (AMD EPYC).", "ωB97X-D3(BJ) relaxations of a cation, with its vibrations, and its single points in four functionals and with spin–orbit coupling, in PySCF, 3 runs (16 to 24 atoms): 380 to 1,874 s each on 8 vCPUs (AMD EPYC).", "ωB97X-D3(BJ) relaxations of an anion, in PySCF (24 atoms): 934 s on 8 vCPUs (AMD EPYC).", "ωB97X-D3(BJ) relaxations of an anion, with its vibrations, and its single points in four functionals and with spin–orbit coupling, in PySCF, 2 runs (16 to 19 atoms): 639 to 780 s each on 8 vCPUs (AMD EPYC).", "ωB97X-D3(BJ) relaxations of a neutral species, with its vibrations, and its single points in four functionals and with spin–orbit coupling, and its ions at that structure, its Hartree–Fock orbitals and its dipole in small fields, in PySCF, 2 runs (5 to 8 atoms): 64 to 275 s each on 4 vCPUs (AMD EPYC).", "ωB97X-D3(BJ) relaxations of a cation, with its vibrations, and its single points in four functionals and with spin–orbit coupling, in PySCF, 2 runs (5 to 8 atoms): 71 to 130 s each on 4 vCPUs (AMD EPYC).", "ωB97X-D3(BJ) relaxations of an anion, with its vibrations, and its single points in four functionals and with spin–orbit coupling, in PySCF, 2 runs (5 to 8 atoms): 70 to 205 s each on 4 vCPUs (AMD EPYC).", "search over shapes, conformers and spins, with the learned potential OrbMol-v2 (19 atoms): 86 s on 4 vCPUs (AMD EPYC)."]}